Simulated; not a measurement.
{"formula": "V12IrSn3", "space_group": "Pmmm", "property": "orbital make-up of the electronic states", "method": {"name": "r²SCAN, with Löwdin's projections of the states", "program": "our DFT code", "known_error": "In our tests on 61 crystals, our DFT code and VASP agreed within 0.05 eV on a centre and 1 point on a share nine times in ten, but another choice of orbitals often changes a share by 10 to 60% of itself, and typically moves a centre by 0.1 eV, or by 0.3 for an early metal's d and 0.7 for a metal's p."}, "notes": ["Our DFT code projects the states on free atoms' orbitals, made orthogonal by Löwdin's method, and our own script averages over energy, so counts and shares are approximate.", "A shell's centre is the mean energy of the middle 80% of its filled states, over all its element's atoms, and its marks are the means around their 10% and 90% points. Its count includes its share of the bonds, so a formally empty shell has one too.", "Energies are from the Fermi level, and states are counted down to −12 eV, or −17 for V 3d, Sn 5s and Sn 5p. A shell may have gaps between its marks, so its centre is a mean and needn't be a level. Weight in a distant band can pull a mark far out, and the centre too.", "Densities of states are of both spins, and are converged to about 5%, except beside narrow peaks and in dips. Those at the Fermi level are averaged over about 0.1 eV, so beside a steep edge they take in its tail.", "The rest of the states lies in shells that aren't named, such as most elements' outer s, or in no orbital, as between the atoms. Most metals' empty p shells aren't projected on, so their neighbours' counts and shares take in part of that weight.", "These states are calculated without spin–orbit coupling, which would split Ir 5d and Sn 5p.", "The remaining notes are on the crystal's structure and ground state.", "r²SCAN can give a metal moments that are too large, or that the real one lacks, and can choose the wrong order."], "caution": "The crystal's structure or ground state is in some doubt; see the notes after the results.", "structure": {"cell": {"a": 4.912, "b": 4.908, "c": 9.835}, "sites": [["V", "2m", 0, 0.2605, 0], ["V", "2n", 0, 0.248, 0.5], ["V", "2s", 0.5, 0, 0.1146], ["V", "2s", 0.5, 0, 0.3692], ["V", "4x", 0.2566, 0.5, 0.2395], ["Ir", "1f", 0.5, 0.5, 0], ["Sn", "1h", 0.5, 0.5, 0.5], ["Sn", "2q", 0, 0, 0.2487]], "relaxed_in": "r²SCAN", "starting_structure": "a calculated one from the Alexandria database"}, "values": {"filled_shells": {"V 3d": {"electrons_per_atom": 4.0, "centre_eV": -1.56, "lower_mark_eV": -3.8, "upper_mark_eV": -0.3}, "Ir 5d": {"electrons_per_atom": 7.8, "centre_eV": -3.79, "lower_mark_eV": -4.6, "upper_mark_eV": -2.0}, "Sn 5s": {"electrons_per_atom": 1.3, "centre_eV": -8.67, "lower_mark_eV": -9.6, "upper_mark_eV": -5.7}, "Sn 5p": {"electrons_per_atom": 3.2, "centre_eV": -3.52, "lower_mark_eV": -5.2, "upper_mark_eV": -1.5}}, "states_at_the_fermi_level_per_eV_per_atom": 0.89, "mean_states_per_eV_per_atom_in_ranges_from_the_fermi_level": {"−1.5 to 0 eV": 1.21, "−0.3 to 0 eV": 0.98, "0 to 0.3 eV": 0.73, "0 to 1.5 eV": 0.87}, "shares_at_the_fermi_level_percent": {"V 3d": 86, "Sn 5p": 3, "Ir 5d": 2, "the rest": 9}, "states_at_the_fermi_level_per_eV_per_atom_of_its_element": {"V 3d": 1.02, "Ir 5d": 0.32, "Sn 5s": 0.014, "Sn 5p": 0.14}}, "ground_state": {"method": "r²SCAN", "program": "our DFT code", "energy_above_hull_meV_per_atom": 40, "magnetic_order": "antiferromagnetic"}, "notes_on_the_results": {"notes": ["Within 1.5 eV of the Fermi level the density of states, per eV and atom and averaged over about 0.1 eV, is highest (1.60) at the lower end of that range. Within 1.5 eV of the Fermi level it is lowest (0.68) at +0.25 eV.", "The remaining notes are on the crystal's structure and ground state.", "In its magnetic order, a distortion shifts atoms by up to 0.01 Å, which is averaged out in the structure that is given."]}, "run_times": {"this_property": ["Our DFT code, r²SCAN single point with density of states (32 atoms, 112 k-points, 686-point k-mesh for the density of states, spin-polarised): 12 min on 16 vCPUs (AMD EPYC)."]}}